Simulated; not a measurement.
{"formula": "Sr2GdRuO6", "space_group": "C2/m", "property": "refractive index and optical absorption", "method": {"name": "r²SCAN by independent particles, moved to HSE06's gap, without excitons, local fields, phonons or spin–orbit coupling", "program": "dft", "known_error": "We have no test on magnets, and in our tests on 54 other crystals with direct gaps over 1.2 eV, it missed the refractive index measured below the gap by 3% on average."}, "notes": ["The onsets share the error of HSE06's gap. In our one test on a magnet of a 4d or 5d metal HSE06's gap was about 2 eV wider than the measured one, and in 44 magnetic insulators of 3d metals it missed by 0.7 eV on average.", "The remaining notes are on the crystal's structure and ground state.", "A real form can lie above another if it is made at high pressure or temperature. DFT can also misrank two forms, as r²SCAN puts rutile above anatase, and hcp Co above bcc.", "r²SCAN can choose the wrong magnetic order, or give one to a crystal that really has none."], "caution": "Some of these results are doubtful; see the notes after them.", "structure": {"cell": {"a": 9.981, "b": 5.8, "c": 5.873, "beta": 124.83}, "sites": [["Sr", "4i", 0.2463, 0, 0.7342], ["Gd", "2a", 0, 0, 0], ["Ru", "2d", 0, 0.5, 0.5], ["O", "4i", 0.27, 0, 0.1867], ["O", "8j", 0.0468, 0.2642, 0.317]], "relaxed_in": "r²SCAN", "starting_structure": "a calculated one from the Materials Project"}, "values": {"refractive_index_at_long_wavelengths": 2.24, "electronic_permittivity": 5.0, "refractive_index_at_589_nm": 2.38, "refractive_index_at_589_nm_by_polarisation": {"at 24° from c": 2.37, "at 19° from b": 2.38, "at 51° from a": 2.39}, "birefringence_at_long_wavelengths": 0.015, "birefringence_at_589_nm": 0.024, "abbe_number": null, "onset_of_direct_absorption_at_1_per_μm_eV": 2.98, "onset_above_band_gap_eV": 0.61, "onset_of_direct_absorption_at_10_per_μm_eV": 3.08, "direct_absorption_at_589_nm_per_μm": 0, "efficiency_of_an_ideal_solar_cell_0.5_μm_thick_by_direct_absorption_percent": 5.5}, "ground_state": {"method": "r²SCAN", "program": "dft", "energy_above_hull_meV_per_atom": 6, "magnetic_order": "antiferromagnetic"}, "notes_on_the_results": {"notes": ["Every transition is moved up by 1.28 eV, which makes the least direct gap 2.48 eV, as in HSE06. The band gap in HSE06 is 2.37 eV, and without phonons nothing is absorbed between the two.", "The transition across r²SCAN's least direct gap is weak: its Kane energy 2|p|²/m is 0.01 eV, as a mean over polarisations. The first transition at that point whose mean Kane energy is 1 eV or more lies 0.71 eV higher.", "Direct absorption that is under 1 per μm, but can still matter in a thick piece, begins at the least direct gap of 2.48 eV.", "Some polarisation reaches 1 per μm at 2.86 eV, and at 3.02 eV all of them do, a spread of 0.16 eV. The first polarisation lies nearly perpendicular to the ac plane and the last at 19° from a, 78° apart.", "Up to 9 eV, the mean ε₂, smoothed, has peaks of 4.8 at 3.2 eV, 5.6 at 4.5 eV and 4.3 at 7.2 eV.", "The mean index rises by 0.1613 from 656 to 486 nm, for an Abbe number of 8.6, which doesn't count, since the crystal absorbs at or near those wavelengths.", "Sunlight (AM1.5G) offers 7.9 mA/cm² above the band gap of 2.37 eV, of which a film 500 nm thick on a mirror, with no reflection at its front, absorbs 2.9 by direct transitions. With only the radiative loss of a perfect absorber with that gap, a film's efficiency would be 5.5%. That is as uncertain as the absorption near the edge.", "The shift exceeds the gap that it corrects, so the strength of the absorption near the edge is uncertain. Where that absorption is strong, the index is uncertain too, even at long wavelengths. In a magnet one shift for all transitions is crude, and those within an ion's own shell, which colour many such crystals, are missing. Its magnetic order, with its orbitals, has less symmetry than the given structure, and so adds to any difference between polarisations. Domains, or warmth, would average that part out. r²SCAN misplaces the f levels of Gd, so the transitions from or to them are unreliable.", "The remaining notes are on the crystal's structure and ground state.", "The crystal lies 6 meV per atom above another structure of this formula, one from the Materials Project in space group P2_1/c.", "Without a U, the gap in r²SCAN of a compound with moments on an open d shell can be several times too narrow.", "The ground state leaves out spin–orbit coupling, which is strong on Ru, and can change or remove the moments, and with them the order and any gap."]}, "run_times": {"this_property": ["HSE06 single point with band energies (20 atoms, 24 k-points, bands at 7 k-points, spin-polarised): 53 s on 16 vCPUs (AMD EPYC).", "r²SCAN single point with independent-particle optics, 2 runs (20 atoms, 150 k-points, spin-polarised): 2.0 min (1 k-point for the optics, 80 empty bands) and 21 min (114 empty bands) on 16 vCPUs (AMD EPYC).", "Together these used 6.3 vCPU-hours."]}}